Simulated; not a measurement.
{"formula": "TlCrS2", "space_group": "R3m", "property": "electronic permittivity and Born charges", "method": {"name": "HSE06 perturbation theory, with the ions held, on the structure from r²SCAN, in its magnetic order", "program": "dft", "known_error": "In our tests of HSE06 on 15 magnetic insulators, beside four in which it gave no value or didn't finish, the electronic permittivity was typically 6% from the measured one, and no crystal's mean error was much over 10%, except in two compounds of Eu, whose values were 20 and 51% too high."}, "notes": ["The indices and the reflectance, at normal incidence, hold well below the gap and above the vibrations, and the polarisability is by Clausius and Mossotti's relation. A single permittivity is a mean over directions, and the single index and the reflectance follow from the mean electronic permittivity. The principal indices are listed lowest first, and the birefringence is their spread.", "Tensors have x along a and y in the plane of a and b, and a Born tensor is that of the atom at its site's listed position, with a row for each direction of the field. An element's sites are numbered in the structure's order.", "The structure's stability wasn't tested in HSE06.", "The remaining notes are on the crystal's structure and ground state.", "r²SCAN can choose the wrong magnetic order, or give one to a crystal that really has none."], "caution": "Some of these results are doubtful; see the notes after them.", "structure": {"cell": {"a": 3.598, "c": 22.183}, "sites": [["Tl", "3a", 0, 0, 0], ["Cr", "3a", 0, 0, 0.167], ["S", "3a", 0, 0, 0.5575], ["S", "3a", 0, 0, 0.7757]], "relaxed_in": "r²SCAN", "starting_structure": "a measured one from the Crystallography Open Database"}, "values": {"electronic_permittivity": 9.9, "refractive_index": 3.15, "principal_refractive_indices": [3.101, 3.101, 3.236], "birefringence": 0.134, "reflectance_below_the_gap": 0.268, "electronic_polarisability_Å3_per_formula_unit": 14.8, "electronic_permittivity_tensor": [[9.62, 0, 0], [0, 9.62, 0], [0, 0, 10.5]], "born_charges_e": [{"site": "Tl", "mean": 2.42, "tensor": [[1.65, 0, 0], [0, 1.65, 0], [0, 0, 3.97]]}, {"site": "Cr", "mean": 2.67, "tensor": [[3.34, 0, 0], [0, 3.34, 0], [0, 0, 1.32]]}, {"site": "S1", "mean": -2.6, "tensor": [[-2.59, 0, 0], [0, -2.59, 0], [0, 0, -2.61]]}, {"site": "S2", "mean": -2.49, "tensor": [[-2.41, 0, 0], [0, -2.41, 0], [0, 0, -2.67]]}]}, "ground_state": {"method": "r²SCAN", "program": "dft", "energy_above_hull_meV_per_atom": 10, "magnetic_order": "ferromagnetic", "kind_of_order_is_decided_in_this_method": false}, "notes_on_the_results": {"notes": ["Where the gap without exact exchange is narrow or closed, as it is here, HSE06's electronic permittivity can be far off.", "Spin–orbit coupling closes the gap in r²SCAN, so these values, which leave it out, may be far off.", "The remaining notes are on the crystal's structure and ground state.", "The magnetic order is undecided, since the lowest states are too close to rank with confidence.", "The gap depends on the order: in r²SCAN and on the same k-points, another state, with opposed spins and no net moment, has a gap that is 0.21 eV wider.", "Calculated moments can open a gap as narrow as this crystal's in one that is really a metal, as r²SCAN's do in TaSe₂, though a real gap may also be wider."]}, "run_times": {"this_property": ["HSE06 single point (4 atoms, 100 k-points, spin-polarised): 15 s on 16 vCPUs (AMD EPYC).", "HSE06 DFPT permittivity and Born charges with their ground state (4 atoms, 100 k-points, further k-points of its own for the field's response, spin-polarised): 1.7 min on 16 vCPUs (AMD EPYC).", "Together these used 31 vCPU-minutes."]}}